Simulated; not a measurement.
{"formula": "C17H12ClN3O5", "space_group": "P-1", "property": "refractive index and optical absorption", "method": {"name": "r²SCAN+rVV10 by independent particles, moved to HSE06's gap, without excitons, local fields, phonons or spin–orbit coupling", "program": "dft", "known_error": "In our tests on three crystals of molecules or rare-gas atoms the refractive index was 6 to 9% too high, partly because their relaxed cells are denser than the measured ones."}, "notes": ["Local fields, which are strong in a molecule or a molecular ion, would lower the index most along its bonds, and can halve the birefringence, though they hardly changed a carbonate's.", "The onsets rest on HSE06's gap, which is too narrow in such crystals, and leave out excitons, which lower a real edge and so take back much of that error, or reverse it. In our two tests, that gap lay 0.3 and 0.4 eV above the measured edge of absorption.", "Coordinates of k are in the reciprocal axes of the conventional cell.", "The remaining notes are on the crystal's structure and ground state.", "In a crystal of molecules, the gap in r²SCAN+rVV10 was typically 35 to 45% narrower than by G₀W₀ in our tests."], "caution": "The crystal's structure or ground state is in some doubt; see the notes after the results.", "values": {"refractive_index_at_long_wavelengths": 1.86, "electronic_permittivity": 3.53, "refractive_index_at_589_nm": 1.97, "refractive_index_at_589_nm_by_polarisation": {"at 16° from b": 1.57, "at 29° from c": 2.0, "at 56° from a": 2.35}, "birefringence_at_long_wavelengths": 0.573, "birefringence_at_589_nm": 0.782, "abbe_number": 7.8, "onset_of_direct_absorption_at_1_per_μm_eV": 2.95, "onset_above_band_gap_eV": 0.02, "onset_of_direct_absorption_at_10_per_μm_eV": 3.01, "direct_absorption_at_589_nm_per_μm": 0, "efficiency_of_an_ideal_solar_cell_0.5_μm_thick_by_direct_absorption_percent": 5.2}, "structure": {"cell": {"a": 8.184, "b": 9.746, "c": 10.885, "alpha": 99.61, "beta": 109, "gamma": 102.38}, "sites": [["C", "2i", 0.0142, 0.0745, 0.2905], ["C", "2i", 0.0859, 0.0953, 0.1912], ["C", "2i", 0.1126, 0.1374, 0.4232], ["C", "2i", 0.1816, 1.0031, 0.7463], ["C", "2i", 0.1704, 0.6993, 0.9359], ["C", "2i", 0.243, 0.77, 0.0715], ["C", "2i", 0.2821, 0.7132, 0.8633], ["C", "2i", 0.2969, 0.2269, 0.4866], ["C", "2i", 0.3383, 0.4631, 0.0987], ["C", "2i", 0.3538, 0.5765, 0.3917], ["C", "2i", 0.3476, 0.3365, 0.6054], ["C", "2i", 0.3935, 0.6921, 0.5012], ["C", "2i", 0.423, 0.8496, 0.1379], ["C", "2i", 0.434, 0.2124, 0.4389], ["C", "2i", 0.4652, 0.1401, 0.9362], ["C", "2i", 0.4822, 0.5655, 0.3334], ["C", "2i", 0.4618, 0.7937, 0.9256], ["H", "2i", 0.0342, 0.1222, 0.4857], ["H", "2i", 0.0324, 0.6316, 0.8896], ["H", "2i", 0.2071, 0.3944, 0.2792], ["H", "2i", 0.216, 0.0662, 0.9449], ["H", "2i", 0.2213, 0.4985, 0.1012], ["H", "2i", 0.2273, 0.659, 0.757], ["H", "2i", 0.294, 0.3562, 0.0301], ["H", "2i", 0.2894, 0.7042, 0.5397], ["H", "2i", 0.4242, 0.5418, 0.0691], ["H", "2i", 0.4049, 0.1229, 0.3538], ["H", "2i", 0.4521, 0.1967, 0.1316], ["H", "2i", 0.4767, 0.8985, 0.2444], ["O", "2i", 0.0705, 0.365, 0.592], ["O", "2i", 0.1954, 0.4724, 0.3414], ["O", "2i", 0.2562, 0.3579, 0.784], ["O", "2i", 0.2432, 1.0044, 0.6577], ["O", "2i", 0.4402, 0.448, 0.2299], ["N", "2i", 0.1436, 0.1173, 0.11], ["N", "2i", 0.2145, 0.3547, 0.6647], ["N", "2i", 0.2803, 0.0664, 0.8789], ["Cl", "2i", 0.1063, 0.7485, 0.1644]], "relaxed_in": "r²SCAN+rVV10", "starting_structure": "a measured one from the Crystallography Open Database"}, "ground_state": {"method": "r²SCAN+rVV10", "program": "dft", "energy_above_hull_meV_per_atom": 397, "magnetic_order": "none"}, "notes_on_the_results": {"notes": ["Every transition is moved up by 0.79 eV, which makes the least direct gap 2.93 eV, as in HSE06. That is also its band gap.", "The transition across r²SCAN+rVV10's least direct gap, at the zone-boundary point k = (0.5, 0, 0), is forbidden or nearly so: its Kane energy 2|p|²/m is under 0.01 eV. The first transition at that point whose mean Kane energy is 1 eV or more lies 0.52 eV higher. But absorption is strong just above that gap, so the transition across the least direct gap doesn't describe the edge.", "Some polarisation reaches 1 per μm at 2.93 eV, and at 3.38 eV all of them do, a spread of 0.45 eV. The first polarisation lies at 63° from b and the last at 17° from b, 79° apart.", "Up to 10 eV, the mean ε₂, smoothed by 0.1 eV, has 5 peaks, of which the lowest in energy and the most prominent are 3.9 at 3.5 eV, 4.3 at 5.6 eV, 2.8 at 6.9 eV and 1.2 at 8.8 eV.", "The mean indices, the absorption, its onsets and the efficiency are from n and k averaged over the three principal polarisations, whose permittivities are the eigenvalues of the complex tensor. The electronic permittivity is the mean of those eigenvalues in the static limit, and so needn't be the mean index squared.", "Sunlight (AM1.5G) offers 2.3 mA/cm² above the band gap of 2.93 eV, of which a film 500 nm thick on a mirror, with no reflection at its front, absorbs 2.2. With only the radiative loss of a perfect absorber with that gap, a film's efficiency would be 5.2%.", "The remaining notes are on the crystal's structure and ground state.", "The crystal's relaxation moved far from the starting structure."]}, "run_times": {"this_property": ["HSE06 single point with band energies (76 atoms, 12 k-points, bands at 7 k-points): 53 s on 32 vCPUs (Intel Xeon).", "r²SCAN+rVV10 single point with independent-particle optics (76 atoms, 36 k-points, 318 bands, k·p interpolation between the k-points): 1.8 min on 16 vCPUs (Intel Xeon).", "r²SCAN+rVV10 single point with independent-particle optics (76 atoms, 36 k-points, 1 k-point for the optics, 99 empty bands): 85 s on 16 vCPUs (Intel Xeon).", "Together these used 79 vCPU-minutes."]}}